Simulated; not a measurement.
{"formula": "Sr2RhTiO6", "space_group": "C2/m", "property": "magnetic moments under pressure", "method": {"name": "r²SCAN, from cells of slightly less and more volume with the shape and atoms relaxed, at 0 K", "program": "dft", "known_error": "In our tests of r²SCAN on three strongly magnetic metals, the net moment's fall with pressure was within 12% of the measured one in two of them, but three times too small in YFe₂, and in 29 crystals whose d ln m/d ln V was 1 or more, another meta-GGA found no magnetic order in half, and typically differed by a factor of two in the rest."}, "notes": ["The remaining notes are on the crystal's structure and ground state.", "Without a U, r²SCAN can turn an insulating oxide or halide with moments into a metal.", "r²SCAN can give a metal moments that are too large, or that the real one lacks, and can choose the wrong order."], "caution": "Some of these results are doubtful; see the notes after them.", "structure": {"cell": {"a": 9.573, "b": 5.521, "c": 5.541, "beta": 125.37}, "sites": [["Sr", "4i", 0.2501, 0, 0.7507], ["Rh", "2a", 0, 0, 0], ["Ti", "2d", 0, 0.5, 0.5], ["O", "4i", 0.2523, 0, 0.2827], ["O", "8j", 0.0155, 0.252, 0.7633]], "relaxed_in": "r²SCAN", "starting_structure": "a calculated one, made by putting other elements into a structure from the Materials Project or the Crystallography Open Database and relaxing it with the learned potential PET-OMat"}, "values": {"log_moment_slope_with_log_volume": 0.19, "hydrostatic_bulk_modulus_GPa": 187}, "ground_state": {"method": "r²SCAN", "program": "dft", "energy_above_hull_meV_per_atom": 0, "magnetic_order": "ferromagnetic"}, "notes_on_the_results": {"notes": ["With 2% less and more volume (steps of 0.02 in ln V), and the shape and atoms relaxed, in the same magnetic order, the pressure changes by +3.90 and −3.57 GPa, which is a bulk modulus of 187 GPa. Each 1% of volume changes a by 0.33%, b by 0.35% and c by 0.31%, and the angles too.", "The integral of the spin density's size, which is 0.12 μB per atom, changes by −0.38% when squeezed and by +0.40% when stretched, so d ln m/d ln V is 0.19. The net moment doesn't change.", "Its elastic constants didn't settle whether the structure is mechanically stable, and these results are for it with its symmetry kept.", "The remaining notes are on the crystal's structure and ground state.", "The ground state leaves out spin–orbit coupling, which is strong on Rh, and can change or remove the moments, and with them the order and any gap."]}, "run_times": {"this_property": ["r²SCAN relaxation in a fixed cell, 7 runs (10 atoms, 9×9×9 k-mesh, spin-polarised): from 23 s (1 step) to 42 s (2 steps) on 16 vCPUs (AMD EPYC), summing to 4.0 min."]}}